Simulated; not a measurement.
{"formula": "C15H24Cl2FeN24O8", "space_group": "R3", "property": "Mössbauer parameters", "of": {"nucleus": "57Fe"}, "method": {"name": "r²SCAN+rVV10", "program": "dft", "known_error": "In our tests its isomer shifts missed 37 measured ones by 0.07 mm/s on average, and its splittings were typically a quarter off, but far more in FeSi, FeP and FeSe and where d orbitals are nearly degenerate."}, "notes": ["The parameters are for atoms at rest. Velocities are for the γ ray of 14.41 keV. The splitting has the sign of eQVzz, for the excited level's tabulated quadrupole moment Q of +160 mb (Stone, IAEA, INDC(NDS)-0833, 2021).", "The isomer shift is against α-iron, at room temperature, from the density at the nucleus by a straight line that is fitted to the measured shifts of 37 sites.", "The remaining notes are on the crystal's structure and ground state.", "The gap in r²SCAN+rVV10 is typically 20 to 30% too narrow, by our tests."], "caution": "The crystal's structure or ground state is in some doubt; see the notes after the results.", "structure": {"cell": {"a": 11.263, "c": 19.298}, "sites": [["Fe", "3a", 0, 0, 0.0047], ["C", "9b", 0.0405, 0.7534, 0.4824], ["C", "9b", 0.0531, 0.5412, 0.6085], ["C", "9b", 0.1395, 0.3631, 0.2019], ["C", "9b", 0.1336, 0.3836, 0.731], ["C", "9b", 0.1946, 0.1426, 0.51], ["O", "3a", 0, 0, 0.2542], ["O", "3a", 0, 0, 0.7781], ["O", "9b", 0.0307, 0.1341, 0.3547], ["O", "9b", 0.1312, 0.1089, 0.6776], ["N", "9b", 0.0014, 0.3775, 0.4484], ["N", "9b", 0.0172, 0.8658, 0.9474], ["N", "9b", 0.0559, 0.2791, 0.1444], ["N", "9b", 0.0742, 0.6845, 0.5362], ["N", "9b", 0.0812, 0.1898, 0.1148], ["N", "9b", 0.1053, 0.7557, 0.8929], ["N", "9b", 0.1446, 0.0068, 0.0634], ["N", "9b", 0.1932, 0.7411, 0.5678], ["H", "9b", 0.0122, 0.4992, 0.3626], ["H", "9b", 0.01, 0.4495, 0.6394], ["H", "9b", 0.0395, 0.5161, 0.9068], ["H", "9b", 0.0209, 0.6744, 0.1072], ["H", "9b", 0.0326, 0.5292, 0.13], ["H", "9b", 0.0845, 0.4109, 0.2238], ["H", "9b", 0.1364, 0.0725, 0.4681], ["H", "9b", 0.1261, 0.1239, 0.5538], ["Cl", "3a", 0, 0, 0.3286], ["Cl", "3a", 0, 0, 0.7036]], "relaxed_in": "r²SCAN+rVV10", "starting_structure": "a measured one from the Crystallography Open Database"}, "values": {"sites": {"Fe": {"isomer_shift_mm_per_s": 0.36, "quadrupole_splitting_mm_per_s": -0.07, "Vzz_1e21_V_per_m2": -0.44, "asymmetry": 0, "Vzz_axis": "along c"}}}, "ground_state": {"method": "r²SCAN+rVV10", "program": "dft", "energy_above_hull_meV_per_atom": 527, "magnetic_order": "none"}, "notes_on_the_results": {"notes": ["By Löwdin's projections, Fe's d orbitals hold 6.65 electrons, and dxy + dx²−y² − (dxz + dyz)/2 − dz² is −0.02, with z along the axis of Vzz. These counts move charge from anions to cations, so they compare only between sites with like neighbours, and to about 0.03 electron. A positive imbalance makes Vzz more positive, but uneven p orbitals, which aren't counted, often outweigh it.", "The remaining notes are on the crystal's structure and ground state.", "Its volume ends 8% smaller than in the measured structure from which it began.", "An atom of Fe has a shortest bond of 1.95 Å, against 2.20 in the starting structure. So it may have ended in a lower spin state than the real crystal's, and then the structure, moments and gap aren't the real one's."]}, "run_times": {"this_property": ["r²SCAN+rVV10 single point with electric field gradients (74 atoms, 4×4×4 k-mesh): 27 s on 16 vCPUs (AMD EPYC).", "r²SCAN+rVV10 single point (74 atoms, 4×4×4 k-mesh): 43 s on 16 vCPUs (AMD EPYC).", "Together these used 19 vCPU-minutes."]}}